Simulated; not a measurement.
{"formula": "CdZn4S5", "space_group": "P3m1", "property": "elastic stiffness", "method": {"name": "r²SCAN, from the stresses under strains of about 1% with the atoms relaxed, at 0 K", "program": "dft", "known_error": "In our tests of r²SCAN on semiconductors and insulators without moments, the bulk modulus was typically 6% from the measured one (167 crystals), and the shear modulus 4%, mostly too high (57)."}, "notes": ["The constants are the independent ones, in Voigt's notation, with x along a and y in the plane of a and b.", "The first three moduli are a polycrystal's, as Hill's means of Reuss's and Voigt's bounds, and they give the sound speeds and the Debye temperature. The hydrostatic bulk modulus is a single crystal's, in the limit of zero pressure. The minimum conductivity is Cahill's estimate of what vibrations alone would carry in the same solid fully disordered, at high temperature, and isn't the crystal's.", "An elastically stable crystal can still have unstable vibrations.", "The remaining notes are on the crystal's structure and ground state.", "The gap in r²SCAN is typically 20 to 30% too narrow, by our tests."], "structure": {"cell": {"a": 3.864, "c": 31.972}, "sites": [["Cd", "1a", 0, 0, 0], ["Cd", "1a", 0, 0, 0.2094], ["Zn", "1a", 0, 0, 0.4092], ["Zn", "1a", 0, 0, 0.6029], ["Zn", "1a", 0, 0, 0.7966], ["Zn", "1b", "1/3", "2/3", 0.1027], ["Zn", "1b", "1/3", "2/3", 0.3123], ["Zn", "1b", "1/3", "2/3", 0.506], ["Zn", "1b", "1/3", "2/3", 0.6998], ["Zn", "1b", "1/3", "2/3", 0.8932], ["S", "1a", 0, 0, 0.0791], ["S", "1a", 0, 0, 0.2885], ["S", "1a", 0, 0, 0.4822], ["S", "1a", 0, 0, 0.676], ["S", "1a", 0, 0, 0.8697], ["S", "1b", "1/3", "2/3", 0.1754], ["S", "1b", "1/3", "2/3", 0.3854], ["S", "1b", "1/3", "2/3", 0.5791], ["S", "1b", "1/3", "2/3", 0.7728], ["S", "1b", "1/3", "2/3", 0.9659]], "relaxed_in": "r²SCAN", "starting_structure": "a calculated one from the Materials Project"}, "values": {"bulk_modulus_GPa": 72.9, "shear_modulus_GPa": 29.6, "young_modulus_GPa": 78.1, "poisson_ratio": 0.32, "elastically_stable": true, "elastic_constants_GPa": {"C11": 112, "C12": 54.3, "C13": 45.3, "C33": 144, "C44": 24.2, "C14": 0.0}, "density_g_per_cm3": 4.29, "hydrostatic_bulk_modulus_GPa": 72.7, "bulk_modulus_bounds_GPa": [72.7, 73.1], "shear_modulus_bounds_GPa": [28.8, 30.4], "universal_anisotropy_index": 0.28, "bulk_over_shear_modulus": 2.47, "young_moduli_along_x_y_z_GPa": [81.7, 81.7, 119], "linear_compressibilities_along_x_y_z_per_TPa": [4.96, 4.96, 3.83], "longitudinal_sound_speed_km_per_s": 5.12, "transverse_sound_speed_km_per_s": 2.62, "mean_sound_speed_km_per_s": 2.94, "debye_temperature_K": 319, "minimum_lattice_thermal_conductivity_W_per_m_K": 0.77}, "ground_state": {"method": "r²SCAN", "program": "dft", "energy_above_hull_meV_per_atom": 23, "magnetic_order": "none"}, "run_times": {"this_property": ["r²SCAN relaxation in a fixed cell for the elastic constants, 3 runs (20 atoms, 64 k-points): from 21 s to 33 s (both of those: 4 steps) on 16 vCPUs, summing to 79 s.", "r²SCAN relaxation in a fixed cell for the elastic constants (20 atoms, 64 k-points, 4 steps): 4 s on one H100 GPU.", "r²SCAN relaxation in a fixed cell for the elastic constants (20 atoms, 64 k-points, 3 steps): 24 s on 4 vCPUs (Intel Xeon 6975P-C).", "Together these used 23 vCPU-minutes and 4 s of an H100."]}}